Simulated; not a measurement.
{"formula": "BiCu2AlSe4", "space_group": "I-42m", "property": "band gap", "method": {"name": "HSE06, without phonons or spin–orbit coupling, but for the values that name the coupling", "program": "dft", "known_error": "In our tests on 56 compounds of Tl, Pb or Bi, HSE06 without spin–orbit coupling missed the measured gap by 0.5 eV on average, and was usually too wide."}, "notes": ["The change that spin–orbit coupling makes to the gap is from HSE06 made self-consistent with it.", "The gap with the coupling is the one to compare with measurement.", "In our tests on 16 gaps under 4 eV, HSE06 with the coupling was 0.2 eV narrower than measured on average, and it can be 1 eV narrower in an ionic crystal.", "Coordinates of k are in the reciprocal axes of the conventional cell.", "The remaining notes are on the crystal's structure and ground state.", "The ground state's two gaps alone don't show whether spin–orbit coupling has inverted the bands."], "structure": {"cell": {"a": 5.896, "c": 11.106}, "sites": [["Bi", "2a", 0, 0, 0], ["Cu", "4d", 0, 0.5, 0.25], ["Al", "2b", 0, 0, 0.5], ["Se", "8i", 0.2176, 0.2176, 0.359]], "relaxed_in": "r²SCAN+rVV10", "starting_structure": "a calculated one from the Alexandria database"}, "values": {"band_gap_eV": 0.79, "gap_type": "indirect", "valence_top_at": "zone-boundary point k = (0.5, 0, 0.5)", "conduction_bottom_at": "zone-boundary point k = (0, 0, 1)", "least_direct_gap_eV": 1.46, "least_direct_gap_at": "Γ", "band_gap_with_spin_orbit_eV": 0.4, "least_direct_gap_with_spin_orbit_eV": 1.07}, "ground_state": {"method": "r²SCAN+rVV10", "program": "dft", "energy_above_hull_meV_per_atom": 87, "band_gap_eV": 0.39, "band_gap_with_spin_orbit_eV": 0.12, "magnetic_order": "none"}, "run_times": {"this_property": ["HSE06 single point with band energies (8 atoms, 75 k-points, bands at 4 k-points): 37 s on 16 vCPUs (AMD EPYC).", "HSE06 single point (8 atoms, 75 k-points): 38 s on 16 vCPUs (AMD EPYC).", "HSE06+SOC single point with band energies (8 atoms, 75 k-points, bands at 4 k-points): 2.6 min on 32 vCPUs (AMD EPYC).", "Together these used 1.7 vCPU-hours."]}}